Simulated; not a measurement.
{"formula": "Sr2MgBiP", "space_group": "Cmc2_1", "property": "Bader charges", "method": {"name": "r²SCAN+rVV10, with Bader's analysis of the density", "program": "our DFT code", "known_error": "In our tests on over 100 crystals, our DFT code's and VASP's mean charges of an element differed by 0.01 e in the median, and by about 0.3 e at most, in perchlorates, where our DFT code's match a calculation with all the electrons."}, "notes": ["Sites are numbered by element in the order of the structure's list, and are given only where an element's atoms differ by 0.05 e or more.", "A Bader charge is not an oxidation state: in a salt it's usually smaller, and in an alloy it also counts how the atoms share the space.", "Our own script averages the atoms' charges, and gives any maximum of the density on a bond between two like atoms of a non-metal or metalloid to those atoms.", "The values leave out spin–orbit coupling.", "The remaining notes are on the crystal's structure and ground state.", "Without spin–orbit coupling, the gap in r²SCAN+rVV10 of a compound of Pb, Bi or Po can be far wider than the real one, as it is in PbTe and Bi₂Te₃.", "With spin–orbit coupling a gap in r²SCAN+rVV10 is usually too narrow, so it needn't be nearer the real one than the gap without."], "values": {"mean_charges_e": {"Sr": 1.39, "Mg": 1.52, "Bi": -2.11, "P": -2.19}, "charges_of_unlike_sites_e": {"Sr1": 1.35, "Sr2": 1.43}, "mean_basin_volumes_Å3": {"Sr": 20.9, "Mg": 7.7, "Bi": 59.6, "P": 41.9}}, "structure": {"cell": {"a": 4.61, "b": 17.966, "c": 7.291}, "sites": [["Sr", "4a", 0, 0.0229, 0], ["Sr", "4a", 0, 0.1892, 0.281], ["Mg", "4a", 0, 0.4083, 0.1446], ["Bi", "4a", 0, 0.1749, 0.7556], ["P", "4a", 0, 0.4453, 0.7905]], "relaxed_in": "r²SCAN+rVV10", "starting_structure": "a calculated one from the Open Quantum Materials Database"}, "ground_state": {"method": "r²SCAN+rVV10", "program": "our DFT code", "energy_above_hull_meV_per_atom": 68, "magnetic_order": "none"}, "run_times": {"this_property": ["Our DFT code, r²SCAN+rVV10 single point with Bader charges (10 atoms, 160 k-points): 41 s on 4 vCPUs (AMD EPYC)."]}}